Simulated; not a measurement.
{"formula": "RbCa(NH2)3", "space_group": "C2/c", "property": "phonon spectrum", "method": {"name": "harmonic phonons by finite displacements in r²SCAN", "program": "Our DFT code for the forces and phonopy 4.13 for the interpolation, with our own scripts for the force constants and sums", "known_error": "In our tests of r²SCAN, 11 of 136 crystals with a measured structure had an imaginary mode, and in 7 crystals whose lowest mode was at 20i to 73i cm⁻¹, VASP's lay within 9 cm⁻¹ of it."}, "notes": ["The force constants are from frozen waves at 6 distinct wavevectors, on a superlattice that is at least 13 Å across.", "The LO–TO splitting is from Born charges and ε∞ found by perturbation theory in our DFT code with r²SCAN.", "The zone's boundary is listed only where a wave doubles the cell.", "The dispersion's lines are in the reciprocal axes of the conventional cell, and run from Γ up to the wave that doubles the primitive cell. A point with * is interpolated, which is least sure for the lowest branches, and can make a real mode imaginary. At ζ = 0 the longitudinal modes have their shift for that direction.", "A negative frequency is an imaginary one.", "Wavevectors q are in the reciprocal axes of the conventional cell. After ≡ comes the shortest equivalent one.", "The remaining notes are on the crystal's structure and ground state.", "The gap in r²SCAN is typically 20 to 30% too narrow, by our tests."], "caution": "Some of these results are doubtful; see the notes after them.", "structure": {"cell": {"a": 7.096, "b": 11.754, "c": 6.621, "beta": 110.56}, "sites": [["Rb", "4e", 0, 0.2891, 0.25], ["Ca", "4a", 0, 0, 0], ["N", "4e", 0, 0.8399, 0.25], ["N", "8f", 0.2489, 0.0741, 0.3434], ["H", "8f", 0.1156, 0.2146, 0.8237], ["H", "8f", 0.1634, 0.367, 0.6948], ["H", "8f", 0.1519, 0.4916, 0.6017]], "relaxed_in": "r²SCAN", "starting_structure": "a measured one from the Crystallography Open Database"}, "values": {"has_imaginary_modes": true, "most_imaginary_frequency_cm-1": -35, "most_imaginary_at": "Γ", "highest_frequency_cm-1": 3494, "optical_frequencies_at_gamma_cm-1": [-35, -16, 44, 72, 72, 73, 96, 120, 123, 138, 141, 155, 160, 171, 200, 221, 226, 228, 237, 242, 255, 259, 269, 278, 292, 298, 298, 301, 310, 329, 342, 342, 364, 374, 396, 408, 412, 428, 443, 449, 492, 511, 516, 543, 565, 1528, 1535, 1543, 1547, 1562, 1568, 3401, 3402, 3403, 3406, 3416, 3417, 3474, 3476, 3477, 3479, 3492, 3494], "frequencies_at_zone_boundary_cm-1": {"q = (1, 0, 0) ≡ (0, 1, 0)": [-27, 4, 30, 33, 57, 58, 76, 82, 87, 98, 113, 125, 148, 172, 185, 190, 197, 201, 211, 216, 219, 229, 237, 242, 249, 254, 279, 280, 288, 292, 320, 328, 336, 338, 338, 364, 391, 394, 414, 423, 433, 450, 484, 484, 504, 530, 532, 553, 1528, 1540, 1543, 1547, 1562, 1565, 3401, 3402, 3403, 3406, 3417, 3419, 3474, 3476, 3477, 3478, 3492, 3494], "q = (1/2, 1/2, 0)": [-22, 25, 39, 52, 57, 61, 65, 72, 90, 93, 110, 127, 148, 157, 173, 181, 188, 199, 206, 214, 227, 234, 241, 250, 255, 267, 270, 287, 290, 299, 315, 319, 326, 340, 348, 373, 391, 394, 409, 420, 437, 457, 460, 492, 495, 532, 546, 549, 1529, 1531, 1547, 1553, 1556, 1561, 3402, 3403, 3403, 3405, 3417, 3417, 3474, 3476, 3477, 3479, 3493, 3494], "q = (1/2, 1/2, 1/2)": [-20, 26, 36, 43, 51, 59, 70, 80, 99, 108, 121, 126, 139, 167, 169, 176, 191, 192, 206, 206, 228, 230, 258, 261, 273, 274, 288, 288, 292, 294, 305, 311, 327, 330, 360, 362, 383, 399, 403, 425, 431, 456, 472, 482, 513, 519, 555, 572, 1527, 1533, 1549, 1549, 1559, 1560, 3402, 3402, 3404, 3404, 3417, 3417, 3474, 3475, 3478, 3478, 3492, 3494], "q = (0, 0, 1/2)": [-18, -18, 48, 48, 54, 54, 70, 70, 95, 95, 122, 122, 141, 141, 178, 178, 193, 193, 206, 206, 228, 228, 261, 261, 273, 273, 287, 287, 301, 301, 316, 316, 338, 338, 351, 351, 370, 370, 436, 436, 457, 457, 470, 470, 517, 517, 578, 578, 1531, 1531, 1545, 1545, 1567, 1567, 3401, 3401, 3404, 3404, 3416, 3416, 3475, 3475, 3478, 3478, 3493, 3493], "q = (1, 0, 1/2) ≡ (0, 1, 1/2)": [21, 21, 46, 46, 59, 59, 65, 65, 109, 109, 125, 125, 161, 161, 183, 183, 193, 193, 207, 207, 224, 224, 247, 247, 261, 261, 286, 286, 297, 297, 322, 322, 331, 331, 349, 349, 385, 385, 418, 418, 453, 453, 480, 480, 523, 523, 550, 550, 1531, 1531, 1544, 1544, 1565, 1565, 3401, 3401, 3404, 3404, 3417, 3417, 3475, 3475, 3478, 3478, 3493, 3493]}, "dispersion_cm-1": {"(ζ, 0, 0)": {"ζ = 0": [-26, -16, 0, 0, 0, 44, 72, 72, 91, 96, 122, 123, 138, 141, 155, 160, 176, 200, 221, 228, 228, 239, 242, 255, 259, 269, 286, 292, 298, 301, 303, 310, 329, 342, 364, 372, 396, 408, 412, 415, 428, 443, 449, 492, 511, 516, 543, 565, 1529, 1535, 1543, 1551, 1562, 1568, 3402, 3402, 3403, 3406, 3416, 3417, 3474, 3476, 3477, 3479, 3493, 3494], "ζ = 1/2*": [-25, 33, 40, 47, 57, 62, 65, 82, 85, 91, 110, 126, 155, 160, 171, 173, 182, 199, 212, 213, 220, 241, 241, 253, 264, 265, 274, 279, 290, 296, 310, 317, 319, 340, 363, 367, 389, 400, 417, 424, 428, 453, 460, 491, 494, 532, 545, 550, 1530, 1531, 1547, 1553, 1556, 1561, 3402, 3403, 3403, 3405, 3417, 3417, 3474, 3476, 3477, 3479, 3493, 3493], "ζ = 5/6*": [-27, 25, 34, 36, 58, 59, 76, 81, 86, 97, 111, 126, 149, 173, 182, 188, 196, 197, 212, 216, 216, 232, 239, 247, 249, 254, 275, 277, 289, 294, 321, 325, 332, 338, 350, 362, 390, 395, 409, 422, 434, 453, 481, 485, 501, 532, 533, 553, 1528, 1538, 1543, 1548, 1561, 1564, 3402, 3402, 3403, 3406, 3417, 3418, 3474, 3476, 3477, 3478, 3492, 3494], "ζ = 1": [-27, 4, 30, 33, 57, 58, 76, 82, 87, 98, 113, 125, 148, 172, 185, 190, 197, 201, 211, 216, 219, 229, 237, 242, 249, 254, 279, 280, 288, 292, 320, 328, 336, 338, 338, 364, 391, 394, 414, 423, 433, 450, 484, 484, 504, 530, 532, 553, 1528, 1540, 1543, 1547, 1562, 1565, 3401, 3402, 3403, 3406, 3417, 3419, 3474, 3476, 3477, 3478, 3492, 3494]}, "(0, ζ, 0)": {"ζ = 0": [-35, -16, 0, 0, 0, 44, 72, 73, 88, 96, 120, 131, 138, 141, 155, 160, 171, 203, 221, 226, 228, 237, 242, 255, 259, 269, 278, 298, 298, 301, 307, 329, 342, 342, 360, 364, 374, 396, 408, 427, 428, 449, 461, 492, 511, 516, 543, 567, 1529, 1537, 1543, 1547, 1562, 1569, 3401, 3402, 3403, 3406, 3416, 3419, 3474, 3476, 3477, 3479, 3492, 3494], "ζ = 1/2*": [-27, -15, 16, 36, 47, 49, 60, 79, 84, 96, 123, 126, 142, 160, 166, 174, 178, 203, 218, 220, 224, 230, 242, 252, 259, 271, 272, 285, 289, 295, 309, 326, 341, 342, 356, 361, 385, 402, 406, 412, 435, 454, 473, 486, 511, 519, 540, 560, 1528, 1538, 1543, 1547, 1562, 1567, 3401, 3402, 3403, 3406, 3417, 3419, 3474, 3476, 3477, 3478, 3492, 3494], "ζ = 1": [-27, 4, 30, 33, 57, 58, 76, 82, 87, 98, 113, 125, 148, 172, 185, 190, 197, 201, 211, 216, 219, 229, 237, 242, 249, 254, 279, 280, 288, 292, 320, 328, 336, 338, 338, 364, 391, 394, 414, 423, 433, 450, 484, 484, 504, 530, 532, 553, 1528, 1540, 1543, 1547, 1562, 1565, 3401, 3402, 3403, 3406, 3417, 3419, 3474, 3476, 3477, 3478, 3492, 3494]}, "(0, 0, ζ)": {"ζ = 0": [-31, -16, 0, 0, 0, 44, 72, 72, 75, 96, 123, 127, 141, 141, 155, 160, 172, 200, 221, 228, 228, 242, 255, 259, 267, 269, 292, 293, 298, 299, 301, 310, 329, 342, 364, 374, 396, 400, 408, 412, 432, 443, 449, 492, 516, 543, 565, 586, 1529, 1535, 1543, 1547, 1562, 1568, 3401, 3402, 3403, 3406, 3416, 3417, 3474, 3476, 3477, 3479, 3493, 3494], "ζ = 1/4*": [-22, -15, 24, 42, 44, 54, 67, 74, 79, 101, 122, 123, 137, 143, 155, 169, 183, 202, 214, 216, 230, 232, 259, 261, 268, 276, 288, 288, 297, 299, 308, 312, 334, 345, 350, 373, 377, 384, 421, 433, 435, 445, 470, 483, 507, 538, 569, 584, 1529, 1534, 1544, 1546, 1564, 1568, 3401, 3402, 3404, 3405, 3416, 3417, 3474, 3475, 3478, 3479, 3493, 3493], "ζ = 1/2": [-18, -18, 48, 48, 54, 54, 70, 70, 95, 95, 122, 122, 141, 141, 178, 178, 193, 193, 206, 206, 228, 228, 261, 261, 273, 273, 287, 287, 301, 301, 316, 316, 338, 338, 351, 351, 370, 370, 436, 436, 457, 457, 470, 470, 517, 517, 578, 578, 1531, 1531, 1545, 1545, 1567, 1567, 3401, 3401, 3404, 3404, 3416, 3416, 3475, 3475, 3478, 3478, 3493, 3493]}}, "density_of_states": {"bin_width_cm-1": 200, "percent_of_modes": [25, 31, 15, 0, 0, 0, 0, 9, 0, 0, 0, 0, 0, 0, 0, 0, 0, 18], "percent_imaginary": 1.5}, "mean_frequency_cm-1": null, "zero_point_energy_meV_per_atom": null, "vibrational_entropy_J_per_K_mol_atoms": null, "isochoric_heat_capacity_J_per_K_mol_atoms": null}, "ground_state": {"method": "r²SCAN", "program": "our DFT code", "energy_above_hull_meV_per_atom": 0, "magnetic_order": "none"}, "notes_on_the_results": {"notes": ["There are imaginary modes at 5 of the 6 wavevectors that were calculated. The lowest calculated mode is 35i cm⁻¹ at Γ. It has 42% of its kinetic energy on Rb, 26% on Ca, 22% on N and 10% on H. H moves furthest. So the crystal would distort at 0 K, unless zero-point motion prevents it. Heat can make such a structure stable, which harmonic phonons can't show.", "The optical frequencies at Γ are without the shift of the longitudinal modes, which takes none above the highest.", "The sums over the modes don't count as values, since they need every mode to be real. With every imaginary mode, which is 1.5% of all, taken as a real one of the same size, the sums over the zone give a mean frequency of 957 cm⁻¹, a zero-point energy of 178.0 meV per atom, and at 298 K an entropy of 20.3 and a heat capacity of 15.5 J/(K·mol of atoms). The lowest gap in the spectrum runs from 590 to 1527 cm⁻¹."]}, "run_times": {"this_property": ["Our DFT code, r²SCAN single point (22 atoms, 4×4×4 k-mesh): 13 s on 4 vCPUs (AMD EPYC).", "Our DFT code, r²SCAN single point, 160 runs: from 7 s (22 atoms, 4×4×4 k-mesh) to 22 s (44 atoms, 32 k-points) on 16 vCPUs, summing to 31 min.", "Our DFT code, r²SCAN DFPT permittivity and Born charges with their ground state (22 atoms, 4×4×4 k-mesh, further k-points of its own for the field's response): 16 s on 16 vCPUs (AMD EPYC).", "phonopy, phonon spectrum and thermal properties from given force constants (22 atoms): 21 s on 4 vCPUs (Intel Xeon).", "phonopy, phonon density of states from given force constants (22 atoms): 7 s on 4 vCPUs (Intel Xeon).", "phonopy, phonon dispersion from given force constants (22 atoms): 2 s on 4 vCPUs (Intel Xeon).", "Together these used 8.4 vCPU-hours."]}}